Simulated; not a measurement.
{"formula": "Sm2ReO5", "space_group": "P4/n", "property": "phonon spectrum", "method": {"name": "harmonic phonons by finite displacements in r²SCAN", "program": "Our DFT code for the forces and phonopy 4.13 for the interpolation, with our own scripts for the force constants and sums", "known_error": "In our tests of r²SCAN on insulators without moments, the highest optical frequency at Γ, without any longitudinal shift, was typically 1.3% from the measured one (91 crystals) and the entropy at 298 K 1.2% (62), with nine in ten within about 6 and 4%, but one soft polar mode was 30% too low."}, "notes": ["The force constants are from frozen waves at 6 distinct wavevectors, on a superlattice that is at least 11 Å across.", "The LO–TO splitting is from Born charges and ε∞ found by perturbation theory in our DFT code with r²SCAN.", "The sums over the modes are given whether or not the crystal survives to each temperature, and leave out anharmonicity and thermal expansion.", "The sums also lack the part of the 4f electrons that are held in the core.", "An instability between the calculated wavevectors could be missed, as could a weak one to a uniform strain.", "The Debye temperature is that of a Debye spectrum with the same mean frequency, and can lie far from the usual one, which rests on the sound waves.", "The dispersion's lines are in the reciprocal axes of the conventional cell, and run from Γ up to the wave that doubles the primitive cell. A point with * is interpolated, which is least sure for the lowest branches, and can make a real mode imaginary. At ζ = 0 the longitudinal modes have their shift for that direction. Only the lowest and the highest modes are listed, and … stands for the rest.", "Our tests of these vibrations against measurement had no crystal with a partly filled 4f shell in the core.", "The values leave out spin–orbit coupling.", "The remaining notes are on the crystal's structure and ground state.", "Sm is calculated as trivalent, with its 4f electrons held in the core, so their moment and levels are left out. Its PAW file is pslibrary's, regenerated with an added f projector that was set by agreement with VASP.", "Sm's empty 4f level may really lie below the conduction band, and narrow the gap.", "The gap in r²SCAN is typically 20 to 30% too narrow, by our tests.", "With spin–orbit coupling a gap in r²SCAN is usually too narrow, so it needn't be nearer the real one than the gap without.", "The ground state's values with spin–orbit coupling are our DFT code's without it, plus the changes that VASP finds in r²SCAN, since our DFT code can't add it with our PAW files that hold 4f electrons in the core."], "caution": "The crystal's structure or ground state is in some doubt; see the notes after the results.", "structure": {"origin_choice": 2, "cell": {"a": 8.633, "c": 5.76}, "sites": [["Sm", "8g", 0.0996, 0.6078, 0.2495], ["Re", "2c", 0.25, 0.25, 0.1537], ["Re", "2c", 0.25, 0.25, 0.5411], ["O", "2a", 0.25, 0.75, 0], ["O", "2b", 0.25, 0.75, 0.5], ["O", "8g", 0.0504, 0.3411, 0.1005], ["O", "8g", 0.0507, 0.1605, 0.6029]], "relaxed_in": "r²SCAN", "starting_structure": "a calculated one from the Materials Project"}, "values": {"has_imaginary_modes": false, "highest_frequency_cm-1": 779, "optical_frequencies_at_gamma_cm-1": [66, 66, 91, 93, 93, 95, 97, 103, 107, 109, 109, 110, 110, 119, 129, 129, 131, 139, 139, 142, 142, 160, 160, 160, 160, 165, 166, 166, 189, 191, 212, 227, 245, 257, 261, 261, 270, 272, 272, 273, 279, 282, 282, 286, 286, 289, 290, 292, 306, 311, 311, 324, 332, 332, 334, 343, 343, 345, 345, 374, 382, 398, 408, 409, 409, 423, 423, 453, 458, 466, 466, 470, 470, 474, 507, 550, 563, 571, 579, 583, 583, 591, 591, 628, 628, 628, 640, 670, 684, 698, 698, 773, 779], "frequencies_at_zone_boundary_cm-1": {"X": [48, 48, 53, 53, 80, 80, 93, 93, 96, 96, 101, 101, 108, 108, 112, 112, 122, 122, 128, 128, 141, 141, 146, 146, 149, 149, 162, 162, 174, 174, 179, 179, 205, 205, 224, 224, 252, 252, 265, 265, 268, 268, 273, 273, 283, 283, 286, 286, 291, 291, 306, 306, 323, 323, 329, 329, 334, 334, 364, 364, 375, 375, 381, 381, 392, 392, 409, 409, 424, 424, 450, 450, 462, 462, 482, 482, 510, 510, 556, 556, 574, 574, 587, 587, 602, 602, 623, 623, 670, 670, 682, 682, 707, 707, 776, 776], "M": [51, 51, 71, 71, 74, 74, 84, 84, 88, 88, 113, 113, 116, 116, 119, 119, 129, 129, 130, 130, 141, 141, 144, 144, 151, 151, 152, 152, 164, 164, 171, 171, 210, 210, 214, 214, 246, 246, 262, 262, 264, 264, 276, 276, 285, 285, 286, 286, 297, 297, 299, 299, 323, 323, 345, 345, 348, 348, 370, 370, 377, 377, 381, 381, 393, 393, 396, 396, 427, 427, 433, 433, 452, 452, 509, 509, 524, 524, 552, 552, 574, 574, 590, 590, 601, 601, 612, 612, 646, 646, 679, 679, 723, 723, 776, 776], "A": [67, 67, 80, 80, 83, 83, 92, 92, 93, 93, 106, 106, 108, 108, 115, 115, 120, 120, 141, 141, 141, 141, 147, 147, 155, 155, 161, 161, 169, 169, 185, 185, 195, 195, 210, 210, 243, 243, 255, 255, 263, 263, 268, 268, 278, 278, 281, 281, 287, 287, 296, 296, 349, 349, 350, 350, 357, 357, 370, 370, 378, 378, 382, 382, 389, 389, 398, 398, 433, 433, 449, 449, 490, 490, 492, 492, 499, 499, 516, 516, 589, 589, 595, 595, 598, 598, 626, 626, 644, 644, 662, 662, 699, 699, 768, 768], "Z": [67, 67, 73, 73, 84, 84, 87, 87, 100, 101, 103, 105, 109, 109, 113, 113, 116, 121, 125, 134, 141, 141, 146, 148, 151, 151, 167, 167, 174, 174, 175, 180, 189, 195, 224, 246, 251, 255, 255, 258, 258, 272, 272, 276, 284, 286, 287, 287, 291, 291, 292, 295, 321, 321, 325, 325, 336, 336, 345, 345, 359, 360, 384, 384, 416, 416, 417, 417, 441, 444, 457, 464, 469, 469, 470, 470, 488, 517, 519, 531, 587, 593, 601, 601, 608, 608, 614, 624, 638, 638, 655, 655, 695, 715, 767, 768], "R": [71, 71, 74, 74, 85, 85, 88, 88, 100, 100, 103, 103, 109, 109, 114, 114, 118, 118, 136, 136, 142, 142, 149, 149, 153, 153, 164, 164, 169, 169, 183, 183, 189, 189, 223, 223, 247, 247, 257, 257, 266, 266, 272, 272, 274, 274, 284, 284, 291, 291, 293, 293, 328, 328, 332, 332, 359, 359, 362, 362, 370, 370, 376, 376, 408, 408, 421, 421, 435, 435, 439, 439, 475, 475, 492, 492, 504, 504, 516, 516, 588, 588, 610, 610, 614, 614, 623, 623, 634, 634, 645, 645, 706, 706, 768, 768]}, "dispersion_cm-1": {"(ζ, 0, 0)": {"ζ = 0": [0, 0, 0, 66, 66, 91, 93, 95, 96, 97, 103, 107, 109, 109, 110, 110, 119, 129, 129, 131, "…", 684, 698, 698, 713, 773, 779], "ζ = 1/4*": [26, 27, 52, 62, 71, 78, 93, 94, 95, 96, 99, 107, 107, 108, 113, "…", 693, 700, 712, 774, 778], "ζ = 1/2": [48, 48, 53, 53, 80, 80, 93, 93, 96, 96, 101, 101, 108, 108, 112, 112, 122, 122, 128, 128, 141, 141, 146, 146, 149, 149, 162, 162, 174, 174, "…", 623, 623, 670, 670, 682, 682, 707, 707, 776, 776]}, "(ζ, ζ, 0)": {"ζ = 0": [0, 0, 0, 66, 66, 91, 93, 95, 96, 97, 103, 107, 109, 109, 110, 110, 119, 129, 129, 131, "…", 684, 698, 698, 713, 773, 779], "ζ = 1/4*": [36, 38, 58, 70, 76, 80, 83, 89, 90, 93, 98, 105, 109, 112, 118, "…", 681, 711, 718, 775, 777], "ζ = 1/2": [51, 51, 71, 71, 74, 74, 84, 84, 88, 88, 113, 113, 116, 116, 119, 119, 129, 129, 130, 130, 141, 141, 144, 144, 151, 151, 152, 152, 164, 164, "…", 612, 612, 646, 646, 679, 679, 723, 723, 776, 776]}, "(0, 0, ζ)": {"ζ = 0": [0, 0, 0, 66, 66, 91, 93, 93, 97, 103, 107, 109, 109, 110, 110, 119, 122, 129, 129, 133, 139, 139, 142, 142, "…", 670, 698, 698, 722, 776, 779], "ζ = 1/4*": [40, 40, 65, 70, 70, 87, 87, 98, 99, 100, 100, 105, 109, 113, 113, 119, 119, 119, 134, 135, 141, 141, "…", 681, 683, 683, 720, 769, 775], "ζ = 1/2": [67, 67, 73, 73, 84, 84, 87, 87, 100, 101, 103, 105, 109, 109, 113, 113, 116, 121, 125, 134, 141, 141, "…", 655, 655, 695, 715, 767, 768]}}, "density_of_states": {"bin_width_cm-1": 40, "percent_of_modes": [0, 4, 13, 10, 7, 3, 9, 8, 8, 6, 5, 5, 4, 2, 4, 6, 2, 3, 0, 2]}, "mean_frequency_cm-1": 324, "mean_frequency_by_element_cm-1": {"Sm": 138, "Re": 201, "O": 423}, "debye_temperature_of_the_mean_frequency_K": 621, "widest_gap_cm-1": 44, "branch_groups": [{"branches": 80, "range_cm-1": [0, 563], "kinetic_energy_percent": {"O": 56, "Sm": 30, "Re": 14}}, {"branches": 14, "range_cm-1": [571, 723], "kinetic_energy_percent": {"O": 96}}, {"branches": 2, "range_cm-1": [767, 779], "kinetic_energy_percent": {"O": 99}}], "zero_point_energy_meV_per_atom": 60.2, "vibrational_free_energy_meV_per_atom": {"50 K": 60, "100 K": 58, "200 K": 47, "298 K": 28, "600 K": -67, "1000 K": -249}, "vibrational_entropy_J_per_K_mol_atoms": {"50 K": 1.7, "100 K": 6.0, "200 K": 14.8, "298 K": 22.0, "600 K": 37.3, "1000 K": 49.5}, "isochoric_heat_capacity_J_per_K_mol_atoms": {"50 K": 3.8, "100 K": 9.1, "200 K": 16.2, "298 K": 19.8, "600 K": 23.4, "1000 K": 24.4}, "isochoric_specific_heat_at_298_K_J_per_g_K": 0.28, "mean_on_site_force_constant_N_per_m": {"Sm": 209, "Re": 665, "O": 194}, "rms_displacement_along_one_axis_at_298_K_Å": {"Sm": 0.066, "Re": 0.058, "O": 0.08}, "rms_displacement_along_one_axis_at_0_K_Å": {"Sm": 0.031, "Re": 0.026, "O": 0.055}, "rms_displacement_by_axis_at_298_K_Å": {"Sm": {"c": 0.067, "perpendicular to c": 0.066}, "Re": {"c": 0.054, "perpendicular to c": 0.06}, "O": {"c": 0.087, "perpendicular to c": 0.077}}}, "ground_state": {"method": "r²SCAN", "program": "our DFT code", "energy_above_hull_meV_per_atom": 0, "magnetic_order_without_4f_moments": "none"}, "notes_on_the_results": {"notes": ["The optical frequencies at Γ are without the shift of the longitudinal modes, which takes none above the highest.", "The zone's boundary is listed only where a wave doubles the cell. The softest mode there has 52% of its kinetic energy on Sm, 36% on Re and 11% on O, and moves the atoms mostly perpendicular to c.", "The remaining notes are on the crystal's structure and ground state.", "The ground state's band edges weren't searched for again with spin–orbit coupling, so its gap with that may be too wide."]}, "run_times": {"this_property": ["Our DFT code, r²SCAN single point (32 atoms, 64 k-points): 80 s on 4 vCPUs (Intel Xeon).", "Our DFT code, r²SCAN single point, 111 runs: from 15 s (32 atoms, 64 k-points) to 2.2 min (64 atoms, 32 k-points) on 16 vCPUs, summing to 1.9 h.", "Our DFT code, r²SCAN DFPT permittivity and Born charges with their ground state (32 atoms, 54 k-points, 96-point k-mesh for the field's response in a reduced basis): 7.2 min on 16 vCPUs (Intel Xeon).", "phonopy, phonon spectrum and thermal properties from given force constants (32 atoms): 7 s on 4 vCPUs (AMD EPYC).", "phonopy, phonon density of states from given force constants (32 atoms): 3 s on 4 vCPUs (AMD EPYC).", "phonopy, phonon dispersion from given force constants (32 atoms): 2 s on 4 vCPUs (AMD EPYC).", "Together these used 33 vCPU-hours."]}}